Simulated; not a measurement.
{"material": "In₀.₀₆₂₅Al₀.₀₆₂₅Ga₀.₈₇₅N/GaN on GaN(0001)", "family": "junctions of wurtzite nitrides and oxides", "design": {"substrate": "GaN", "face": "0001", "first": "In0.0625Al0.0625Ga0.875N", "second": "GaN"}, "junction": "In₀.₀₆₂₅Al₀.₀₆₂₅Ga₀.₈₇₅N/GaN on GaN(0001)", "substrate": "GaN", "face": "0001", "method": "VASP. Each layer is strained to the substrate's lattice and relaxed in r²SCAN+rVV10. Its band edges are HSE06's, plus the shift that spin–orbit coupling gives the valence edge in r²SCAN. A superlattice of the two, relaxed in r²SCAN, lines them up. An alloy's conduction edge is the centre of its lowest unfolded valley.", "check_against_measurements": {"summary": "Against ten measured wurtzite junctions, all with GaN or ZnO as one side, changes in the barrier for holes were worse than predicting none. That comes from ScAlN on GaN, which missed a second-hand value (Jin et al., 2020, as quoted by Lonergan et al., 2026) by 0.79 eV. Our DFT code gives the same barrier within 0.01, and the cause is unchecked. Scandium was left out of these rules after that was seen. The other nine missed by 0.07 on average, where their measured barriers average only 0.11 and none is over 0.25, so they miss the bar too. Of four barriers for electrons, two came out at about half the measured value, and one at over twice it. Larger barriers are unchecked, and the gaps weren't scored.", "properties": {"barrier for electrons": {"bar": "missed, with only four measured junctions against the six needed, which were 0.18 eV off on barriers that average 0.33", "least_change_taken_as_resolved": "0.35 eV"}, "barrier for holes": {"bar": "missed, with an error in a change of 0.25 eV, or 0.09 without one junction with scandium, where predicting no change has 0.17 and the bar is half of that", "least_change_taken_as_resolved": "0.35 eV"}}, "failed": {"barrier for holes, counting one junction with scandium, which was then left out of the family": "an error in a change of 0.25 eV, against a bar of 0.09 and 0.17 for predicting no change"}}, "limits": "The atoms are at rest and the interfaces abrupt. Each layer is taken as coherent and uniform, whether or not it could be grown so. This method's gaps are mostly too small, by up to about 0.3 eV in cubic III–V compounds, 0.5 in cubic II–VI ones and 0.9 in ZnO, so it can close a narrow gap that is really open. On this polar face the layers' polarisation gives them fields. The barriers are the steps at the interfaces, without those. An alloy's small cell can split its top valence bands without any strain, which lifts its valence edge. The small cell also mixes the valleys, so the conduction edge can lie 0.3 eV above the cell's lowest level, and is then uncertain by about 0.1. The line-up is the mean over two cuts of the alloy's cell, of which the first is shown.", "definition": "A barrier is the step in energy that a carrier meets in passing from the first layer into the second, as the mean of the superlattice's two interfaces. For electrons it is the second layer's conduction edge less the first's, and for holes the first layer's valence edge less the second's.", "barriers_eV": {"HSE06": {"electrons": 0.096, "holes": 0.058}, "HSE06 with spin–orbit coupling": {"electrons": 0.096, "holes": 0.056}}, "alignment_as_calculated": "of type I, with both carriers in the first layer, though its smaller barrier is near enough to zero for the method's error to change the type", "fields_along_0001_in_the_superlattices_layers_MV_per_cm": [-0.5, 0.4], "first_layer": {"material": "In0.0625Al0.0625Ga0.875N", "cell": "one special quasirandom structure of 32 atoms", "unstrained_a_by_Vegards_law_A": 3.199, "mean_strain_in_plane_percent": -0.53, "strain_along_growth_axis_percent": 0.38, "mean_tensile_stress_in_plane_GPa": -2.3, "mean_bond_lengths_A": {"Al–N": 1.896, "Ga–N": 1.947, "In–N": 2.09}, "band_gap_eV": {"HSE06": 3.071, "HSE06 with spin–orbit coupling": 3.071}, "HSE06_valleys_above_conduction_edge_eV": {"Γ": [0.0], "U": [2.19, 2.18, 2.19], "K": [3.05], "M": [3.22, 3.24, 3.22]}, "r2SCAN_splitting_of_top_two_valence_bands_by_strain_and_the_cells_low_symmetry_eV": 0.009, "structure_before_relaxing": {"cell_A": [[6.364, 0.0, 0.0], [-3.182, 5.511, 0.0], [0.0, 0.0, 10.435]], "symbols": ["In", "N", "Ga", "N", "Ga", "N", "Ga", "N", "Ga", "N", "Al", "N", "Ga", "N", "Ga", "N", "Ga", "N", "Ga", "N", "Ga", "N", "Ga", "N", "Ga", "N", "Ga", "N", "Ga", "N", "Ga", "N"], "positions_A": [[0.0, 1.837, 1.304], [0.0, 1.837, 3.261], [1.591, 0.919, 3.913], [1.591, 0.919, 0.652], [0.0, 1.837, 6.522], [0.0, 1.837, 8.479], [1.591, 0.919, 9.131], [1.591, 0.919, 5.87], [-1.591, 4.593, 1.304], [-1.591, 4.593, 3.261], [0.0, 3.674, 3.913], [0.0, 3.674, 0.652], [-1.591, 4.593, 6.522], [-1.591, 4.593, 8.479], [0.0, 3.674, 9.131], [0.0, 3.674, 5.87], [3.182, 1.837, 1.304], [3.182, 1.837, 3.261], [4.773, 0.919, 3.913], [4.773, 0.919, 0.652], [3.182, 1.837, 6.522], [3.182, 1.837, 8.479], [4.773, 0.919, 9.131], [4.773, 0.919, 5.87], [1.591, 4.593, 1.304], [1.591, 4.593, 3.261], [3.182, 3.674, 3.913], [3.182, 3.674, 0.652], [1.591, 4.593, 6.522], [1.591, 4.593, 8.479], [3.182, 3.674, 9.131], [3.182, 3.674, 5.87]]}, "structure_after_relaxing": {"cell_A": [[6.364, 0.0, 0.0], [-3.182, 5.511, 0.0], [0.0, 0.0, 10.442]], "symbols": ["In", "N", "Ga", "N", "Ga", "N", "Ga", "N", "Ga", "N", "Al", "N", "Ga", "N", "Ga", "N", "Ga", "N", "Ga", "N", "Ga", "N", "Ga", "N", "Ga", "N", "Ga", "N", "Ga", "N", "Ga", "N"], "positions_A": [[0.0, 1.838, 1.337], [0.0, 1.877, 3.454], [1.606, 0.909, 3.955], [1.681, 0.861, 0.594], [0.0, 1.849, 6.514], [0.0, 1.84, 8.482], [1.603, 0.909, 9.1], [1.599, 0.917, 5.901], [-1.579, 4.595, 1.305], [-1.551, 4.573, 3.283], [0.0, 3.689, 3.953], [0.0, 3.78, 0.589], [-1.593, 4.588, 6.518], [-1.6, 4.585, 8.463], [-0.0, 3.69, 9.101], [0.0, 3.689, 5.845], [3.182, 1.826, 1.293], [3.182, 1.832, 3.259], [4.758, 0.909, 3.955], [4.683, 0.861, 0.594], [3.182, 1.848, 6.529], [3.182, 1.85, 8.473], [4.761, 0.909, 9.1], [4.765, 0.917, 5.901], [1.579, 4.595, 1.305], [1.551, 4.573, 3.283], [3.182, 3.674, 3.902], [3.182, 3.676, 0.666], [1.593, 4.588, 6.518], [1.6, 4.585, 8.463], [3.182, 3.676, 9.138], [3.182, 3.676, 5.858]]}}, "second_layer": {"material": "GaN", "cell": "four atoms", "unstrained_a_by_Vegards_law_A": 3.182, "mean_strain_in_plane_percent": 0.0, "strain_along_growth_axis_percent": -0.0, "mean_tensile_stress_in_plane_GPa": 0.0, "mean_bond_lengths_A": {"Ga–N": 1.947}, "band_gap_eV": {"HSE06": 3.224, "HSE06 with spin–orbit coupling": 3.223}, "HSE06_valleys_above_conduction_edge_eV": {"Γ": [-0.0], "U": [2.18, 2.18, 2.18], "K": [3.11], "M": [3.15, 3.15, 3.15]}, "r2SCAN_splitting_of_top_two_valence_bands_eV": 0.004, "structure_before_relaxing": {"cell_A": [[3.182, 0.0, 0.0], [-1.591, 2.756, 0.0], [0.0, 0.0, 5.181]], "symbols": ["Ga", "N", "Ga", "N"], "positions_A": [[0.0, 1.837, 1.295], [0.0, 1.837, 3.238], [1.591, 0.919, 3.886], [1.591, 0.919, 0.648]]}, "structure_after_relaxing": {"cell_A": [[3.182, 0.0, 0.0], [-1.591, 2.756, 0.0], [0.0, 0.0, 5.181]], "symbols": ["Ga", "N", "Ga", "N"], "positions_A": [[0.0, 1.837, 1.291], [0.0, 1.837, 3.243], [1.591, 0.919, 3.881], [1.591, 0.919, 0.652]]}}, "superlattice_before_relaxing": {"cell_A": [[6.364, 0.0, 0.0], [-3.182, 5.511, 0.0], [0.0, 0.0, 31.206]], "symbols": ["In", "N", "Ga", "N", "Ga", "N", "Ga", "N", "Ga", "N", "Al", "N", "Ga", "N", "Ga", "N", "Ga", "N", "Ga", "N", "Ga", "N", "Ga", "N", "Ga", "N", "Ga", "N", "Ga", "N", "Ga", "N", "In", "N", "Ga", "N", "Ga", "N", "Al", "N", "Ga", "N", "Ga", "N", "Ga", "N", "Ga", "N", "Ga", "N", "Ga", "N", "Ga", "N", "Ga", "N", "Ga", "N", "Ga", "N", "Ga", "N", "Ga", "N", "Ga", "N", "Ga", "N", "Ga", "N", "Ga", "N", "Ga", "N", "Ga", "N", "Ga", "N", "Ga", "N", "Ga", "N", "Ga", "N", "Ga", "N", "Ga", "N", "Ga", "N", "Ga", "N", "Ga", "N", "Ga", "N"], "positions_A": [[0.0, 1.838, 1.337], [-0.0, 1.877, 3.454], [1.606, 0.909, 3.955], [1.681, 0.861, 0.594], [-0.0, 1.849, 6.514], [0.0, 1.84, 8.482], [1.603, 0.909, 9.1], [1.599, 0.917, 5.901], [-1.579, 4.595, 1.305], [-1.551, 4.573, 3.283], [-0.0, 3.689, 3.953], [0.0, 3.78, 0.589], [-1.593, 4.588, 6.518], [-1.6, 4.585, 8.463], [-0.0, 3.69, 9.101], [-0.0, 3.689, 5.845], [3.182, 1.826, 1.293], [3.182, 1.832, 3.259], [4.758, 0.909, 3.955], [4.683, 0.861, 0.594], [3.182, 1.848, 6.529], [3.182, 1.85, 8.473], [4.761, 0.909, 9.1], [4.765, 0.917, 5.901], [1.579, 4.595, 1.305], [1.551, 4.573, 3.283], [3.182, 3.674, 3.902], [3.182, 3.676, 0.666], [1.593, 4.588, 6.518], [1.6, 4.585, 8.463], [3.182, 3.676, 9.138], [3.182, 3.676, 5.858], [0.0, 1.838, 11.779], [-0.0, 1.877, 13.896], [1.606, 0.909, 14.397], [1.681, 0.861, 11.036], [-1.579, 4.595, 11.747], [-1.551, 4.573, 13.724], [-0.0, 3.689, 14.395], [0.0, 3.78, 11.031], [3.182, 1.826, 11.735], [3.182, 1.832, 13.701], [4.758, 0.909, 14.397], [4.683, 0.861, 11.036], [1.579, 4.595, 11.747], [1.551, 4.573, 13.724], [3.182, 3.674, 14.344], [3.182, 3.676, 11.108], [0.0, 1.837, 16.954], [-0.0, 1.837, 18.906], [1.591, 0.919, 19.544], [1.591, 0.919, 16.315], [0.0, 1.837, 22.134], [-0.0, 1.837, 24.086], [1.591, 0.919, 24.725], [1.591, 0.919, 21.496], [0.0, 1.837, 27.315], [-0.0, 1.837, 29.267], [1.591, 0.919, 29.906], [1.591, 0.919, 26.677], [-1.591, 4.593, 16.954], [-1.591, 4.593, 18.906], [-0.0, 3.674, 19.544], [0.0, 3.674, 16.315], [-1.591, 4.593, 22.134], [-1.591, 4.593, 24.086], [-0.0, 3.674, 24.725], [0.0, 3.674, 21.496], [-1.591, 4.593, 27.315], [-1.591, 4.593, 29.267], [-0.0, 3.674, 29.906], [0.0, 3.674, 26.677], [3.182, 1.837, 16.954], [3.182, 1.837, 18.906], [4.773, 0.919, 19.544], [4.773, 0.919, 16.315], [3.182, 1.837, 22.134], [3.182, 1.837, 24.086], [4.773, 0.919, 24.725], [4.773, 0.919, 21.496], [3.182, 1.837, 27.315], [3.182, 1.837, 29.267], [4.773, 0.919, 29.906], [4.773, 0.919, 26.677], [1.591, 4.593, 16.954], [1.591, 4.593, 18.906], [3.182, 3.674, 19.544], [3.182, 3.674, 16.315], [1.591, 4.593, 22.134], [1.591, 4.593, 24.086], [3.182, 3.674, 24.725], [3.182, 3.674, 21.496], [1.591, 4.593, 27.315], [1.591, 4.593, 29.267], [3.182, 3.674, 29.906], [3.182, 3.674, 26.677]]}, "superlattice_after_relaxing": {"cell_A": [[6.364, 0.0, 0.0], [-3.182, 5.511, 0.0], [0.0, 0.0, 31.206]], "symbols": ["In", "N", "Ga", "N", "Ga", "N", "Ga", "N", "Ga", "N", "Al", "N", "Ga", "N", "Ga", "N", "Ga", "N", "Ga", "N", "Ga", "N", "Ga", "N", "Ga", "N", "Ga", "N", "Ga", "N", "Ga", "N", "In", "N", "Ga", "N", "Ga", "N", "Al", "N", "Ga", "N", "Ga", "N", "Ga", "N", "Ga", "N", "Ga", "N", "Ga", "N", "Ga", "N", "Ga", "N", "Ga", "N", "Ga", "N", "Ga", "N", "Ga", "N", "Ga", "N", "Ga", "N", "Ga", "N", "Ga", "N", "Ga", "N", "Ga", "N", "Ga", "N", "Ga", "N", "Ga", "N", "Ga", "N", "Ga", "N", "Ga", "N", "Ga", "N", "Ga", "N", "Ga", "N", "Ga", "N"], "positions_A": [[-0.0, 1.835, 1.35], [0.0, 1.875, 3.466], [1.606, 0.906, 3.964], [1.682, 0.857, 0.614], [0.0, 1.848, 6.52], [0.0, 1.84, 8.488], [1.603, 0.909, 9.104], [1.599, 0.916, 5.909], [-1.579, 4.59, 1.318], [-1.55, 4.57, 3.295], [-0.0, 3.686, 3.964], [-0.0, 3.777, 0.604], [-1.593, 4.587, 6.524], [-1.6, 4.585, 8.468], [0.0, 3.691, 9.105], [0.0, 3.688, 5.854], [3.182, 1.823, 1.307], [3.182, 1.829, 3.271], [4.758, 0.906, 3.964], [4.682, 0.858, 0.614], [3.182, 1.848, 6.535], [3.182, 1.85, 8.479], [4.761, 0.909, 9.104], [4.765, 0.916, 5.909], [1.579, 4.59, 1.318], [1.55, 4.57, 3.295], [3.182, 3.672, 3.911], [3.182, 3.673, 0.679], [1.593, 4.587, 6.524], [1.6, 4.585, 8.468], [3.182, 3.677, 9.143], [3.182, 3.675, 5.866], [0.0, 1.838, 11.779], [0.0, 1.88, 13.896], [1.607, 0.911, 14.393], [1.682, 0.862, 11.04], [-1.579, 4.595, 11.749], [-1.552, 4.574, 13.726], [0.0, 3.692, 14.391], [-0.0, 3.781, 11.035], [3.182, 1.827, 11.737], [3.182, 1.836, 13.702], [4.758, 0.911, 14.393], [4.682, 0.862, 11.04], [1.579, 4.595, 11.749], [1.552, 4.574, 13.726], [3.182, 3.677, 14.348], [3.182, 3.678, 11.112], [0.0, 1.853, 16.937], [0.0, 1.845, 18.894], [1.588, 0.923, 19.538], [1.6, 0.919, 16.336], [0.0, 1.838, 22.129], [-0.0, 1.836, 24.078], [1.59, 0.919, 24.718], [1.59, 0.92, 21.488], [-0.0, 1.834, 27.315], [-0.0, 1.832, 29.275], [1.605, 0.904, 29.885], [1.59, 0.917, 26.668], [-1.588, 4.593, 16.959], [-1.591, 4.594, 18.907], [0.0, 3.676, 19.545], [0.0, 3.694, 16.281], [-1.59, 4.596, 22.13], [-1.59, 4.593, 24.079], [-0.0, 3.672, 24.718], [0.0, 3.676, 21.493], [-1.595, 4.588, 27.299], [-1.6, 4.584, 29.244], [-0.0, 3.688, 29.88], [-0.0, 3.67, 26.668], [3.182, 1.846, 16.967], [3.182, 1.844, 18.912], [4.776, 0.923, 19.538], [4.764, 0.919, 16.336], [3.182, 1.837, 22.127], [3.182, 1.835, 24.077], [4.773, 0.919, 24.718], [4.774, 0.92, 21.488], [3.182, 1.839, 27.301], [3.182, 1.842, 29.249], [4.759, 0.904, 29.885], [4.774, 0.917, 26.668], [1.588, 4.593, 16.959], [1.591, 4.594, 18.907], [3.182, 3.679, 19.549], [3.182, 3.679, 16.307], [1.59, 4.596, 22.13], [1.59, 4.593, 24.079], [3.182, 3.673, 24.71], [3.182, 3.677, 21.496], [1.595, 4.588, 27.299], [1.6, 4.584, 29.244], [3.182, 3.671, 29.911], [3.182, 3.671, 26.656]]}, "run_times": ["r²SCAN+rVV10 relaxation of a strained layer in VASP, 2 runs (4 to 32 atoms): 84 to 1,691 s each on 16 vCPUs (AMD EPYC, Intel Xeon).", "r²SCAN and HSE06 levels of a strained layer in VASP, 2 runs (4 to 32 atoms): 319 to 3,775 s each on 16 vCPUs (AMD EPYC).", "r²SCAN levels of a strained layer, without and with spin–orbit coupling, in VASP, 2 runs (4 to 32 atoms): 88 to 1,575 s each on 16 vCPUs (AMD EPYC).", "r²SCAN relaxation of the superlattice in VASP, 2 runs (96 atoms): 1,448 to 1,701 s each on 60 vCPUs (AMD EPYC)."]}